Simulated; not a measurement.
{"conductor": "MoP (WC type)", "space_group": "P-6m2 (187)", "shape": "a free-standing (11-20) film", "atoms_in_the_bare_cut's_repeat": "Mo7P7", "nominal_thickness_nm_at_r²SCAN's_lattice": 1.13, "series": ["The (11-20) films of MoP (WC type)", "Conductors' bare films of about 1.15 nm in thickness"], "about": "The ballistic conductance counts the channels that are open along the current, with the atoms at rest. It's the most that this perfect periodic structure could pass, with ideal contacts, and isn't a resistivity: a real line conducts far less once it's longer than a mean free path, and roughness can scatter its surface's states most.", "method": "Plane-wave PAW DFT in VASP, in r²SCAN, PBEsol, RPBE and PBEsol+SOC, at 450 eV, with the datasets P and Mo_pv, about 15 Å of vacuum and no dipole correction. The structure is r²SCAN's, and in PBEsol and RPBE it's scaled evenly to that method's own bulk volume, without being relaxed again. PBEsol+SOC adds spin–orbit coupling to PBEsol's converged potential, without further self-consistency. The self-consistent run, which gives the work function, has a Gaussian smearing of 0.06 eV, and k-points that span 60 Å or more. In its fixed potential we took the bands and their slopes at 1183 k-points in r²SCAN, on a mesh that is 3 times as fine near the Fermi level. Our own script then continued each level linearly across its cell of that mesh, found the chemical potential at 300 K, and averaged the number of open channels over the electrons' energies. The bulk's values are calculated likewise, along the same direction. The nominal thickness is that of a layer that holds the conductor's atoms at the bulk's mean volume for an atom. The excess energy is at 0 K, over as much of the bulk crystal as its atoms make. 1 fΩ m² is 10⁻¹⁵ Ω m², and one quantum is 77.5 µS.", "structure_found_by": "It's a flat cut through the crystal. It keeps r²SCAN's bulk lattice along its plane, in the shortest repeat. PBEsol relaxed all its atoms, both as cut and from a shaken start with no symmetry. The shaken one ended no lower, to within 6 meV, so r²SCAN then relaxed the other. Longer repeats and other packings weren't searched, so it needn't be the lowest form, and a real film might reconstruct or break up. r²SCAN's relaxation has 0.1 eV of smearing, and k-points that span 40 Å or more. With those it also tried a start with parallel moments and one with mixed signs. The cell is 0.015 eV lower with moments, so it was relaxed again with them, and the other methods start from those. Each method's final run also started from larger moments, whose state is taken, with no further relaxation, if it's over 3 meV lower. Another magnetic order may be lower still.", "tests": "Our sums gave free electrons' exact conductance within 1% in one, two and three dimensions, but they can miscount at a node or a small gap, usually upwards, unless the mesh there is very fine. Several metals' bulk conductances are within about 1% of those that a second code, our DFT code, gave by another method, and CoSi's and CuAl2's within 3%. A finer mesh moved most tested bulks' by at most about 1%. In seven films, of Cu, Ru, Mo, NiAl, MoP, CoSi and NbAs, a cutoff of 600 eV, 5 Å more vacuum, denser k-points or a finer mesh for the bands moved r²SCAN's conductance by at most 1.1%, its excess energy by 0.4% and its work function by 0.03 eV (0.7%). ", "lab_check": "The conductance hasn't been checked against measurements. The work functions missed our check, on 24 clean faces of ten elements, in films of 1.5 nm or more, against Derry, Kern and Worth's recommended values (as arXiv:1902.07811 quotes them). On average r²SCAN's were 0.28 eV (5.9%) off, PBEsol's 0.20 eV (4.2%) and RPBE's 0.41 eV (8.7%), mostly too low, where our mark was 5%. Their changes between faces were 38 to 43% off, against a mark of 35%, though about 89% had the right sign.", "doubts": ["Some of these results are doubtful; see the notes after them."], "results": {"r²SCAN": {"ballistic_conductance_along": {"[0001]": {"in_quanta_of_2e2_over_h_per_nm_of_width": 6.6, "per_area_of_the_cross_section_per_fOhm_m2": 0.452, "the_bulk's_per_fOhm_m2": 0.734, "over_the_bulk's": 0.615, "quanta_with_the_chemical_potential_shifted_by_eV": {"-0.2": 7.88, "-0.1": 6.98, "+0.1": 7.37, "+0.2": 8.4}, "percent_in_the_up_spin": 57, "conductivity_over_the_bulk's_if_all_states_had_one_lifetime": 0.357}, "[1-100]": {"in_quanta_of_2e2_over_h_per_nm_of_width": 4.25, "per_area_of_the_cross_section_per_fOhm_m2": 0.291, "the_bulk's_per_fOhm_m2": 0.593, "over_the_bulk's": 0.49, "quanta_with_the_chemical_potential_shifted_by_eV": {"-0.2": 4.95, "-0.1": 4.6, "+0.1": 4.41, "+0.2": 4.44}, "percent_in_the_up_spin": 49, "conductivity_over_the_bulk's_if_all_states_had_one_lifetime": 0.273}}, "density_of_states_at_the_chemical_potential_per_eV_and_atom_of_the_conductor": 0.403, "the_bulk's_density_of_states": 0.369, "work_function_eV": 4.48, "excess_energy_eV_per_atom": 0.406, "excess_energy_per_nominal_surface_J_m2": 2.55, "moments_in_the_atoms'_spheres_muB": {"least": -0.03, "most": 1.39, "sum": 3.01}}, "PBEsol": {"lengths_scaled_by": 0.993, "ballistic_conductance_along": {"[0001]": {"in_quanta_of_2e2_over_h_per_nm_of_width": 6.17, "per_area_of_the_cross_section_per_fOhm_m2": 0.425, "the_bulk's_per_fOhm_m2": 0.758, "over_the_bulk's": 0.561, "quanta_with_the_chemical_potential_shifted_by_eV": {"-0.2": 9.48, "-0.1": 7.67, "+0.1": 8.77, "+0.2": 9.49}, "conductivity_over_the_bulk's_if_all_states_had_one_lifetime": 0.232}, "[1-100]": {"in_quanta_of_2e2_over_h_per_nm_of_width": 3.13, "per_area_of_the_cross_section_per_fOhm_m2": 0.216, "the_bulk's_per_fOhm_m2": 0.62, "over_the_bulk's": 0.348, "quanta_with_the_chemical_potential_shifted_by_eV": {"-0.2": 5.99, "-0.1": 4.46, "+0.1": 5.1, "+0.2": 5.79}, "conductivity_over_the_bulk's_if_all_states_had_one_lifetime": 0.112}}, "density_of_states_at_the_chemical_potential_per_eV_and_atom_of_the_conductor": 0.711, "the_bulk's_density_of_states": 0.384, "work_function_eV": 4.62, "excess_energy_eV_per_atom": 0.431, "excess_energy_per_nominal_surface_J_m2": 2.75, "moments_in_the_atoms'_spheres_muB": "none"}, "RPBE": {"lengths_scaled_by": 1.0061, "ballistic_conductance_along": {"[0001]": {"in_quanta_of_2e2_over_h_per_nm_of_width": 5.8, "per_area_of_the_cross_section_per_fOhm_m2": 0.394, "the_bulk's_per_fOhm_m2": 0.737, "over_the_bulk's": 0.535, "quanta_with_the_chemical_potential_shifted_by_eV": {"-0.2": 9.52, "-0.1": 7.23, "+0.1": 8.72, "+0.2": 9.39}, "conductivity_over_the_bulk's_if_all_states_had_one_lifetime": 0.237}, "[1-100]": {"in_quanta_of_2e2_over_h_per_nm_of_width": 3.03, "per_area_of_the_cross_section_per_fOhm_m2": 0.206, "the_bulk's_per_fOhm_m2": 0.597, "over_the_bulk's": 0.345, "quanta_with_the_chemical_potential_shifted_by_eV": {"-0.2": 5.95, "-0.1": 4.57, "+0.1": 4.82, "+0.2": 5.65}, "conductivity_over_the_bulk's_if_all_states_had_one_lifetime": 0.112}}, "density_of_states_at_the_chemical_potential_per_eV_and_atom_of_the_conductor": 0.655, "the_bulk's_density_of_states": 0.408, "work_function_eV": 4.42, "excess_energy_eV_per_atom": 0.354, "excess_energy_per_nominal_surface_J_m2": 2.2, "moments_in_the_atoms'_spheres_muB": "none"}, "PBEsol+SOC": {"lengths_scaled_by": 0.993, "ballistic_conductance_along": {"[0001]": {"in_quanta_of_2e2_over_h_per_nm_of_width": 6.01, "per_area_of_the_cross_section_per_fOhm_m2": 0.414, "the_bulk's_per_fOhm_m2": 0.757, "over_the_bulk's": 0.547, "quanta_with_the_chemical_potential_shifted_by_eV": {"-0.2": 9.31, "-0.1": 7.61, "+0.1": 8.32, "+0.2": 9.02}, "conductivity_over_the_bulk's_if_all_states_had_one_lifetime": 0.221}, "[1-100]": {"in_quanta_of_2e2_over_h_per_nm_of_width": 3.25, "per_area_of_the_cross_section_per_fOhm_m2": 0.224, "the_bulk's_per_fOhm_m2": 0.619, "over_the_bulk's": 0.362, "quanta_with_the_chemical_potential_shifted_by_eV": {"-0.2": 5.61, "-0.1": 4.4, "+0.1": 4.78, "+0.2": 5.42}, "conductivity_over_the_bulk's_if_all_states_had_one_lifetime": 0.111}}, "density_of_states_at_the_chemical_potential_per_eV_and_atom_of_the_conductor": 0.711, "the_bulk's_density_of_states": 0.385}}, "agreement_on_the_conductance_per_area": {"[0001]": {"range_across_methods_as_percent_of_their_mean": 14, "it_is": "below the bulk's in every method"}, "[1-100]": {"range_across_methods_as_percent_of_their_mean": 36, "it_is": "below the bulk's in every method"}}, "inside_the_film": {"about": "In r²SCAN. The shares of the conductance along [0001] weigh each state by its projections on the atoms' spheres, which favour d orbitals.", "layers": 7, "spacings_of_the_top_layers_in_the_bulk_and_here_A": [[1.618, 1.572], [1.618, 1.608], [1.618, 1.628]], "percent_of_the_conductance_by_layer_from_the_top": [["MoP", 17.4], ["MoP", 12.7], ["MoP", 12.9], ["MoP", 14.1], ["MoP", 12.9], ["MoP", 12.7], ["MoP", 17.4]]}, "structure_in_r²SCAN": {"repeat_A": [[3.1801, 0.0, 0.0], [0.0, 5.6048, 0.0]], "currents'_directions": {"[0001]": [1.0, 0.0, 0.0], "[1-100]": [0.0, 1.0, 0.0]}, "atoms_A": [["P", 1.59, 1.947, 7.361], ["Mo", 0.0, 0.139, 7.723], ["P", 1.59, 4.605, 9.106], ["Mo", 0.0, 2.763, 9.122], ["P", 1.59, 1.828, 10.729], ["Mo", 0.0, -0.043, 10.715], ["P", 1.59, 4.647, 12.35], ["Mo", 0.0, 2.768, 12.35], ["P", 1.59, 1.828, 13.971], ["Mo", 0.0, -0.043, 13.985], ["P", 1.59, 4.605, 15.594], ["Mo", 0.0, 2.763, 15.578], ["P", 1.59, 1.947, 17.339], ["Mo", 0.0, 0.139, 16.977]], "their_moments_muB": [0.02, 1.37, -0.03, 0.08, 0.0, 0.03, 0.0, 0.04, 0.0, 0.03, -0.03, 0.08, 0.02, 1.37]}, "notes_on_the_results": {"doubts": ["It has moments in r²SCAN, unlike the bulk in these runs. r²SCAN tends to overestimate a metal's moments, so they may be too large or spurious.", "The methods differ by over half on the largest moment, which is part of their spread.", "In PBEsol and RPBE the conductance changes by over half within 0.1 eV of the chemical potential, so a small error in the levels would move it much."]}, "run_times": ["r²SCAN relaxation of a bulk crystal, in VASP, 2 runs (2 atoms): 23 to 80 s each on 16 vCPUs (AMD EPYC).", "r²SCAN bands of a bulk crystal, in VASP (2 atoms): 307 s on 16 vCPUs (AMD EPYC).", "PBEsol relaxation of a bulk crystal, in VASP, 2 runs (2 atoms): 12 to 25 s each on 16 vCPUs (AMD EPYC).", "PBEsol bands of a bulk crystal, in VASP (2 atoms): 85 s on 16 vCPUs (Intel Xeon).", "RPBE relaxation of a bulk crystal, in VASP, 2 runs (2 atoms): 9 to 28 s each on 16 vCPUs (AMD EPYC).", "RPBE bands of a bulk crystal, in VASP (2 atoms): 112 s on 16 vCPUs (AMD EPYC).", "PBEsol bands with spin–orbit coupling of a bulk crystal, in VASP (2 atoms): 344 s on 16 vCPUs (AMD EPYC).", "PBEsol relaxation of a film, in VASP, 2 runs (14 atoms): 576 to 716 s each on 16 vCPUs (AMD EPYC, Intel Xeon).", "r²SCAN relaxation of a film, in VASP, 2 runs (14 atoms): 1,854 to 2,646 s each on 16 vCPUs (AMD EPYC, Intel Xeon).", "r²SCAN single point of a film, in VASP, 3 runs (14 atoms): 821 to 2,118 s each on 16 vCPUs (AMD EPYC, Intel Xeon).", "r²SCAN relaxation of a film, in VASP, which ended unfinished (14 atoms): 3,392 s on 16 vCPUs (AMD EPYC).", "r²SCAN bands of a film, in VASP (14 atoms): 20,173 s on 16 vCPUs (Intel Xeon).", "r²SCAN single point of a bulk crystal, in VASP (2 atoms): 235 s on 16 vCPUs (AMD EPYC).", "PBEsol bands of a film, in VASP (14 atoms): 9,893 s on 16 vCPUs (Intel Xeon).", "PBEsol single point of a film, in VASP (14 atoms): 824 s on 16 vCPUs (AMD EPYC).", "PBEsol single point of a bulk crystal, in VASP (2 atoms): 44 s on 16 vCPUs (Intel Xeon).", "RPBE bands of a film, in VASP (14 atoms): 9,016 s on 16 vCPUs (AMD EPYC).", "RPBE single point of a film, in VASP (14 atoms): 680 s on 16 vCPUs (AMD EPYC).", "RPBE single point of a bulk crystal, in VASP (2 atoms): 84 s on 16 vCPUs (Intel Xeon).", "PBEsol bands with spin–orbit coupling of a film, in VASP (14 atoms): 22,224 s on 16 vCPUs (AMD EPYC)."]}